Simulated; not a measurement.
{"formula": "GeSe", "space_group": "Pnma", "property": "pair of antisites", "of": {"defect": "Ge and Se on each other's sites", "charge": 0}, "method": {"name": "r²SCAN+rVV10 supercell, relaxed in a fixed cell", "program": "dft", "known_error": "It wasn't checked against measurement; in seven tests a larger cell changed it by up to 0.34 eV, and may change it by more where the two atoms aren't neighbours or leave their sites."}, "notes": ["Two nearby atoms of unlike elements, from among Ge and Se, were exchanged in a supercell of 64 atoms that repeats every 11.8 Å, and all atoms were relaxed in the fixed cell.", "Only the neutral defect was calculated, though in a crystal with a gap a charged one may cost less.", "The remaining notes are on the crystal's structure and ground state.", "A real form can lie above another if it is made at high pressure or temperature. DFT can also misrank two forms, as r²SCAN puts rutile above anatase, and hcp Co above bcc."], "caution": "Some of these results are doubtful; see the notes after them.", "values": {"energy_to_exchange_two_nearby_atoms_eV": 2.48}, "structure": {"cell": {"a": 10.957, "b": 3.798, "c": 4.547}, "sites": [["Ge", "4c", 0.1242, 0.25, 0.1164], ["Se", "4c", 0.3518, 0.25, 0.9896]], "relaxed_in": "r²SCAN+rVV10", "starting_structure": "a measured one from the Crystallography Open Database"}, "ground_state": {"method": "r²SCAN+rVV10", "program": "dft", "energy_above_hull_meV_per_atom": 29, "magnetic_order": "none"}, "notes_on_the_results": {"notes": ["The pair is Ge–Se (2.56 Å), whose exchange takes 2.48 eV.", "The mean distance to the atoms that were nearest to each site goes from 2.56 to 2.75 Å with Se on Ge's site and from 2.56 to 2.55 Å with Ge on Se's site. The distances that shorten by 0.4 Å or more, to under 3.6 Å, are 1 Ge–Ge from 3.48 to 2.93 Å, 2 Ge–Se from 4.05 to 3.11 Å, 2 Ge–Se from 3.76 to 3.26 Å and 2 Ge–Se from 4.05 to 3.59 Å. Besides, 1 Se and 1 Ge move by 0.7 to 1.0 Å.", "The crystal's gap in r²SCAN+rVV10 is 1.03 eV, and the swap leaves no level deep in it, and no free electrons or holes. Its empty levels lie down to about 0.2 eV under the conduction band.", "A learned potential (PET-OMat) gave DFT its first guess, and found no other low minimum by pushing the atoms around this pair, leaving aside any in which it goes back. The relaxation kept any symmetry that the pair has, which may be all that stops its atoms from going back.", "The remaining notes are on the crystal's structure and ground state.", "The crystal lies 29 meV per atom above another structure of this formula, one from Alexandria in space group R-3m.", "At its size, the gap in r²SCAN+rVV10 is typically 20 to 40% too narrow, by our tests, and can be under half the real one."]}, "run_times": {"this_property": ["The learned potential PET-OMat, relaxations of a supercell with an antisite pair (64 atoms, 1 defect position): 36 s on 16 vCPUs (AMD EPYC).", "r²SCAN+rVV10 relaxation in a fixed cell, 2 runs (64 atoms, 4 k-points): 5.2 min (4 steps) and 7.5 min (11 steps) on 16 vCPUs (AMD EPYC).", "r²SCAN+rVV10 single point, 4 runs (64 atoms): from 90 s (16 k-points) to 5.8 min (4 k-points, spin-polarised) on 16 vCPUs, summing to 16 min.", "r²SCAN+rVV10 single point, 2 runs (8 atoms): 5 s (32 k-points) and 7 s (128 k-points) on 4 vCPUs (AMD EPYC).", "Together these used 7.9 vCPU-hours.", "Its runs, timed or not, include those on the perfect crystal."]}}